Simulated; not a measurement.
{"formula": "TmPO4", "space_group": "I4_1/amd", "property": "relaxed structure and ground state", "method": {"name": "LDA", "program": "our DFT code", "in_general": "The crystal is relaxed with density functional theory in our DFT code, a plane-wave PAW code, using LDA, the local density approximation, with spin. DFT starts from a learned potential's guess (PET-MAD or PET-OMat) where that lies near the starting structure, and from the starting structure too where the guess goes far. A few collinear magnetic orders are tried wherever a moment survives, and the relaxation keeps the starting symmetry unless such an order lowers it. All this is at 0 K, for perfectly ordered crystals, without zero-point energy, spin–orbit coupling, a Hubbard U or long-range dispersion forces.", "caveats": ["Holding 4f in the core can leave false steps in formation energy against La and Lu, which keep it in the valence. We haven't measured them in LDA. A frozen 4f shell overstates the lanthanides' contraction. In our r²SCAN tests against measured cells, insulators' volumes were typically 2% too large with Pr or Nd and 1 to 2% too small with Dy to Tm, against 0.5% too large with Y, La or Lu.", "Its PAW files were made for PBE, and in tests two programs' LDA formation energies typically differed by 0.01 eV per atom, and by 0.02 in oxides.", "Our PAW files hold the 4f electrons of Tm in the core, as those of a trivalent ion, so its 4f moments and levels are left out unless a method treats that shell by name."]}, "notes": ["Tm is calculated as trivalent, with its 4f electrons held in the core, so their moment and levels are left out. Its PAW file is pslibrary's, regenerated by Quantum ESPRESSO 7.5's atomic code with an added f projector that was set by agreement with VASP.", "Holding 4f in the core can leave false steps in formation energy against La and Lu, which keep it in the valence. We haven't measured them in LDA. A frozen 4f shell overstates the lanthanides' contraction. In our r²SCAN tests against measured cells, insulators' volumes were typically 2% too large with Pr or Nd and 1 to 2% too small with Dy to Tm, against 0.5% too large with Y, La or Lu."], "values": {"volume_Å3_per_atom": 11.07, "density_g_per_cm3": 6.6, "formation_energy_eV_per_atom": -3.449, "band_gap_eV": 6.33, "least_direct_gap_eV": 6.33, "magnetic_order_without_4f_moments": "none"}, "structure": {"origin_choice": 2, "cell": {"a": 6.718, "c": 5.886}, "sites": [["Tm", "4a", 0, 0.75, 0.125], ["P", "4b", 0, 0.25, 0.375], ["O", "16h", 0, 0.072, 0.2111]], "relaxed_in": "LDA", "starting_structure": "a measured one from the Crystallography Open Database", "before_relaxation": {"space_group": "I4_1/amd", "origin_choice": 2, "cell": {"a": 6.829, "c": 5.98}, "sites": [["Tm", "4a", 0, 0.75, 0.125], ["P", "4b", 0, 0.25, 0.375], ["O", "16h", 0, 0.072, 0.213]]}}, "measured": ["Measured at an unlisted temperature: a = 6.829 Å and c = 5.980 Å (Ni et al., American Mineralogist 80, 21, 1995; COD 9001659). The relaxed volume is 4.8% smaller. In the measured cell, the relaxed fractional coordinates put every atom within 0.02 Å of its measured place."], "notes_on_the_results": {"notes": ["Relaxed TmPO₄: space group I4_1/amd, 12 atoms in the primitive cell, 11.07 Å³ per atom, 6.60 g/cm³", "Neighbours: Tm has 8 O (4 at 2.22 and 4 at 2.31 Å) [distorted TmO₈ triangular dodecahedron]. P has 4 O at 1.54 Å. O has 1 P at 1.54 Å and 2 Tm at 2.22 and 2.31 Å. The shortest Tm–Tm distance is 3.67 Å.", "Formation energy: −3.449 eV per atom, from hcp Tm (space group P6_3/mmc), black P (space group Cmce; measured enthalpies start from red P or else from white P, which lies higher) and O₂ molecules.", "Magnetism: no moments survive from a start with parallel spins. Tm's 4f moment is left out, since its 4f electrons are held in the core.", "Band gap (LDA): 6.33 eV, direct, at Γ."]}, "run_times": {"this_calculation": ["Our DFT code, LDA single point, 2 runs (12 atoms): 4 s (4×4×4 k-mesh, spin-polarised) and 4 s (7×7×7 k-mesh) on 4 vCPUs (AMD EPYC).", "Our DFT code, LDA relaxation (12 atoms, 4×4×4 k-mesh, 9 steps): 14 s on 4 vCPUs (AMD EPYC).", "Our DFT code, LDA single point with band energies, 2 runs (12 atoms, 4×4×4 k-mesh): 2 s (bands at 3 k-points) and 4 s (bands at 50 k-points) on 4 vCPUs (AMD EPYC).", "Together these used 1.9 vCPU-minutes."]}}